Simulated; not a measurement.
{"formula": "In7AlP8", "space_group": "F-43m", "property": "point defect", "of": {"defect": "In on Al's site"}, "method": {"name": "r²SCAN+rVV10 supercell at one k-point, searched from several starting structures in PBEsol, corrected for its size, and set against HSE06's band edges", "program": "VASP 6.6.1, with our DFT code for the band edges and the permittivity, and pydefect 0.10.1 for the correction", "known_error": "This sort of defect wasn't checked systematically, but donors' levels deeper than 0.1 eV were 0.4 eV from measured ones on average, and anion vacancies' 0.6 eV; formation energies were 0.5 eV off for Schottky and Frenkel pairs, nearly all in halides, and a like calculation of neutral oxygen vacancies was 0.8 eV off."}, "notes": ["Charges from +2 to −2 were calculated, in a supercell of 64 atoms whose images lie 11.7 Å apart. There, at one mean-value k-point, away from Γ, VASP relaxed 13 defect structures with PBEsol, and then, with r²SCAN+rVV10, the best at each charge that the defect held. A relaxation stops, often at its first step in the second functional, once it is predicted to gain under 4 meV more in the first or 8 meV in the second, and that gain is counted. One that runs out of steps may have up to 50 meV left. The size correction (after Kumagai and Oba) uses a static permittivity of 12.0.", "An electron that might trap itself beside it wasn't sought. Only the nearest neighbours are listed, so longer bonds may be left out.", "The remaining notes are on the crystal's structure and ground state.", "The gap in r²SCAN+rVV10 is typically 20 to 30% too narrow, by our tests."], "caution": "Some of these results are doubtful; see the notes after them.", "structure": {"cell": {"a": 11.663}, "sites": [["In", "4a", 0, 0, 0], ["In", "24g", 0.0006, 0.25, 0.25], ["Al", "4b", 0.5, 0.5, 0.5], ["P", "16e", 0.3806, 0.3806, 0.3806], ["P", "16e", 0.875, 0.875, 0.875]], "relaxed_in": "r²SCAN+rVV10", "starting_structure": "an ordered model of a disordered alloy, made by putting other elements into a structure from the Materials Project or the Crystallography Open Database and relaxing it with the learned potential PET-OMat"}, "values": {"host_band_gap_eV": 1.7, "stable_charges": [0], "transition_levels": [], "formation_energy_with_fermi_level_at_valence_band_top_eV": {"0": -0.19}, "formation_energy_with_fermi_level_in_mid_gap_eV": -0.19, "growth_for_these_energies": {"favours_the_defect": "most", "chemical_potentials_from_elements_at_0_K_eV": {"In": 0.0, "Al": -0.76}, "in_equilibrium_with": ["the phases into which the crystal would decompose, in its place", "solid InP from the Materials Project"]}}, "ground_state": {"method": "r²SCAN+rVV10", "program": "our DFT code", "energy_above_hull_meV_per_atom": 9, "magnetic_order": "none"}, "notes_on_the_results": {"notes": ["Its formation energy is below zero at every Fermi level, so either the crystal takes up this defect in bulk, or a competing phase that would limit it isn't listed.", "Aligned by the mean electrostatic potential, HSE06's valence-band top lies 0.24 eV below r²SCAN+rVV10's, and its conduction-band bottom 0.11 eV above r²SCAN+rVV10's, whose gap is 1.35 eV with the supercell's settings. Unless it is said below, a deep level stays put while those edges move, so its depth changes by that edge's shift.", "The defect is neutral at every Fermi level, with no level in the gap.", "At a charge of 0, it has 4 P at 2.56 Å, where Al had 4 P at 2.41 Å.", "These energies put the crystal 9 meV per atom above its competing phases of other formulas, which is within the functional's error, so it is taken as level with them, which narrows the chemical potentials' range or fixes them.", "With the Fermi level at the valence-band top, the formation energy is 1.46 eV at a charge of +2. By these runs that charge is never stable, and in a larger cell the defect may not keep it."]}, "run_times": {"this_property": ["Our DFT code, r²SCAN single point, 2 runs (16 atoms): 6 s (3×3×3 k-mesh) and 10 s (5×5×5 k-mesh) on 4 vCPUs (AMD EPYC).", "Our DFT code, r²SCAN single point with band energies, 3 runs (16 atoms): from 11 s (3×3×3 k-mesh, bands at 2 k-points) to 17 s (4×4×4 k-mesh, bands at 4 k-points) on 4 vCPUs (AMD EPYC), summing to 42 s.", "Our DFT code, HSE06 single point (16 atoms, 4×4×4 k-mesh): 47 s on 16 vCPUs (AMD EPYC).", "Our DFT code, r²SCAN DFPT Γ-point phonons, permittivity and Born charges with their ground state (16 atoms, 4×4×4 k-mesh, 4×4×4 k-mesh for the density and further k-points of its own for the field's response): 74 s on 16 vCPUs (AMD EPYC).", "pydefect, finite-size charge corrections, 13 runs: 2 to 3 s each on 4 vCPUs, summing to 29 s.", "Its runs, timed or not, include those on the perfect crystal, and any on an element, but not those behind its hull of competing phases."]}}